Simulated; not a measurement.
{"formula": "Rb2SrPbCl6", "space_group": "P2_1/c", "property": "Bader charges", "method": {"name": "r²SCAN+rVV10, with Bader's analysis of the density", "program": "our DFT code", "known_error": "In our tests on over 100 crystals, our DFT code's and VASP's mean charges of an element differed by 0.01 e in the median, and by about 0.3 e at most, in perchlorates, where our DFT code's match a calculation with all the electrons."}, "notes": ["A Bader charge is not an oxidation state: in a salt it's usually smaller, and in an alloy it also counts how the atoms share the space.", "Our own script averages the atoms' charges, and gives any maximum of the density on a bond between two like atoms of a non-metal or metalloid to those atoms.", "The values leave out spin–orbit coupling.", "The remaining notes are on the crystal's structure and ground state.", "Without spin–orbit coupling, the gap in r²SCAN+rVV10 of a halide of Tl or Pb is typically about 10% too narrow.", "With spin–orbit coupling a gap in r²SCAN+rVV10 is usually too narrow, so it needn't be nearer the real one than the gap without."], "structure": {"cell": {"a": 7.468, "b": 8.01, "c": 13.151, "beta": 124.21}, "sites": [["Rb", "4e", 0.2787, 0.0786, 0.7505], ["Sr", "2a", 0, 0, 0], ["Pb", "2d", 0.5, 0, 0.5], ["Cl", "4e", 0.1385, 0.0347, 0.25], ["Cl", "4e", 0.2435, 0.6965, 0.0563], ["Cl", "4e", 0.3674, 0.1947, 0.0557]], "relaxed_in": "r²SCAN+rVV10", "starting_structure": "a calculated one from the Alexandria database"}, "values": {"mean_charges_e": {"Rb": 0.87, "Sr": 1.62, "Pb": 1.34, "Cl": -0.78}, "mean_basin_volumes_Å3": {"Rb": 28.7, "Sr": 18.5, "Pb": 23.8, "Cl": 36.9}}, "ground_state": {"method": "r²SCAN+rVV10", "program": "our DFT code", "energy_above_hull_meV_per_atom": 35, "magnetic_order": "none"}, "run_times": {"this_property": ["Our DFT code, r²SCAN+rVV10 single point with Bader charges (20 atoms, 72 k-points): 19 s on 16 vCPUs (Intel Xeon)."]}}